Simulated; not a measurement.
{"formula": "LiTbSe2", "space_group": "R-3m", "property": "point defect", "of": {"defect": "Zr on Tb's site"}, "method": {"name": "r²SCAN supercell at one k-point, searched from several starting structures in PBEsol, corrected for its size, and set against HSE06's band edges", "program": "VASP 6.6.1, with our DFT code for the band edges and the permittivity, and pydefect 0.10.1 for the correction"}, "notes": ["Charges from +1 to −1 were calculated, in a supercell of 48 atoms whose images lie 10.7 Å apart. There, at one mean-value k-point, away from Γ, VASP relaxed eleven defect structures with PBEsol, and then, with r²SCAN, the best at each charge that the defect held. A relaxation stops, often at its first step in the second functional, once it is predicted to gain under 4 meV more in the first or 8 meV in the second, and that gain is counted. One that runs out of steps may have up to 50 meV left. The size correction (after Kumagai and Oba) uses a static permittivity of 17 to 21 by axis.", "Aligned by the mean electrostatic potential, HSE06's valence-band top lies 0.28 eV below r²SCAN's, and its conduction-band bottom 0.09 eV above r²SCAN's, whose gap is 1.94 eV with the supercell's settings. The 4f electrons of Tb are held in the core, so any band edge, level or trapping that they would bring is left out. Unless it is said below, a deep level stays put while those edges move, so its depth changes by that edge's shift.", "Where Zr has a partly filled d or f shell, its levels are less sure, since r²SCAN misplaces such a shell.", "Only the nearest neighbours are listed, so longer bonds may be left out.", "The remaining notes are on the crystal's structure and ground state.", "Tb is calculated as trivalent, with its 4f electrons held in the core, so their moment and levels are left out. Its PAW file is pslibrary's, regenerated with an added f projector that was set by agreement with VASP.", "The gap in r²SCAN is typically 20 to 30% too narrow, by our tests."], "caution": "The crystal's structure or ground state is in some doubt; see the notes after the results.", "structure": {"cell": {"a": 4.074, "c": 19.484}, "sites": [["Li", "3a", 0, 0, 0], ["Tb", "3b", 0, 0, 0.5], ["Se", "6c", 0, 0, 0.2507]], "relaxed_in": "r²SCAN", "starting_structure": "a calculated one from the Materials Project"}, "values": {"host_band_gap_eV": 2.31, "stable_charges": [1, 0], "further_charges_may_be_stable": true, "transition_levels": [{"charges": "+1/0", "above_valence_band_eV": 1.85, "below_conduction_band_eV": 0.46, "kind": "electron localised at the defect"}], "formation_energy_with_fermi_level_at_valence_band_top_eV": {"+1": -1.49, "0": 0.36, "-1": 2.94}, "formation_energy_with_fermi_level_in_mid_gap_eV": -0.33, "growth_for_these_energies": {"favours_the_defect": "most", "chemical_potentials_from_elements_at_0_K_eV": {"Zr": -1.06, "Tb": -2.63}, "in_equilibrium_with": ["solid LiZrSe₂ from Alexandria"]}, "unpaired_electrons_outside_4f_shells": {"+1": 0, "0": 1}, "capture_of_a_carrier": {"charge_before": 0, "captures": "hole", "zero_phonon_line_eV": 1.85, "relaxation_energy_eV": 0.36, "mean_phonon_energy_meV": 23, "huang_rhys_factor": 15.5, "classical_barrier_to_nonradiative_capture_eV": 1.55, "emission_peak_if_radiative_eV": 1.49, "emission_width_at_300_K_eV": 0.33}}, "ground_state": {"method": "r²SCAN", "program": "our DFT code", "energy_above_hull_meV_per_atom": 0, "magnetic_order_without_4f_moments": "none"}, "notes_on_the_results": {"notes": ["At the level (+1/0) the electron is localised on a single Zr (one with 6 Se neighbours). Its energy is taken from the orbital that it fills, in the distorted cell with that orbital empty, since r²SCAN would spread it out, and moves with the conduction-band bottom from r²SCAN to HSE06. It isn't known whether the defect can turn negative, since no starting structure put a second electron into the first one's distortion.", "At a charge of +1, it has 6 Se at 2.73 Å, where Tb had 6 Se at 2.87 Å. At a charge of 0 the defect has the localised electron. 64% of its orbital is on one Zr. The Zr's 6 bonds to Se, of 2.73 Å, lengthen by between 0.02 and 0.07 Å.", "At a charge of 0 the defect can capture a hole from the valence-band top, which frees 1.85 eV. The atoms then move, by 2.0 amu^½ Å in mass-weighted distance, and give 0.36 eV to phonons, so the emission peaks at 1.49 eV. Of that relaxation, 0.20 eV is the correction for the cell's size, mostly for the ions' polarisation beyond it. The motion and its forces are only those within the cell. By the forces that set off that motion, the phonons' mean energy is 23 meV, and so the Huang–Rhys factor is 15. That makes the band 0.21 eV wide at half its height in the cold, and 0.33 eV at 300 K. The two states' parabolas cross 1.6 eV up, which is the classical barrier to capture without light. Any error in HSE06's gap passes into these energies. Stiff modes rule the phonons' mean energy, so the Huang–Rhys factor is a lower bound. This isn't the light of a transition within Zr's own d or f shells, which wasn't calculated. In our tests in GaN, this method's emission peaks were 0.15 to 0.9 eV too low.", "With the Fermi level less than 1.49 eV above the valence-band top its energy is below zero, so it would form until it had pushed the Fermi level back.", "The remaining notes are on the crystal's structure and ground state.", "Learned potentials relaxed some other structures of this formula and put them higher, and DFT didn't calculate them, so one may still be lower."], "on_the_method": {"known_error": "Twenty donors' levels were 0.15 eV from measured ones on average, but the seven deeper than 0.1 eV were 0.4 off and the worst 1.4; formation energies were 0.5 eV off for Schottky and Frenkel pairs, nearly all in halides, and a like calculation of neutral oxygen vacancies was 0.8 eV off."}}, "run_times": {"this_property": ["Our DFT code, r²SCAN single point (4 atoms, 108 k-points): 7 s on 4 vCPUs (AMD EPYC).", "Our DFT code, HSE06 single point with band energies (4 atoms, 108 k-points, bands at 1 k-point): 25 s on 16 vCPUs (AMD EPYC).", "Our DFT code, r²SCAN single point with band energies (4 atoms, 196 k-points, bands at 4 k-points): 8 s on 4 vCPUs (AMD EPYC).", "Our DFT code, r²SCAN DFPT Γ-point phonons, permittivity and Born charges with their ground state (4 atoms, 108 k-points, 864-point k-mesh for the field's response in a reduced basis, 1,176-point k-mesh for the sum of the electric susceptibility): 3.1 min on 4 vCPUs (Intel Xeon 6975P-C).", "Our DFT code, r²SCAN DFPT Γ-point phonons with their ground state (4 atoms, 392 k-points): 1.7 min on 4 vCPUs (Intel Xeon 6975P-C).", "pydefect, finite-size charge corrections, 15 runs: 2 to 4 s each on 4 vCPUs (Intel Xeon), summing to 37 s.", "Its runs, timed or not, include those on the perfect crystal, and any on an element, but not those behind its hull of competing phases."]}}